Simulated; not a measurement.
{"material": "amorphous Hf₅₈Nb₂₀Y₁₂La₁₀ oxide", "nominal_atomic_percent": {"Hf": 19.4, "La": 3.34, "Nb": 6.69, "O": 66.56, "Y": 4.01}, "how_its_cells_were_made": "The learned potential PET-MAD-S 1.6 cooled 6 melts of about 100 atoms (starting temperature 4100 to 4500 K) at 91 to 98 K/ps, with its pressure corrected to DFT's, to 45% of their starting temperature, and then to 300 K in a few ps. VASP, in r²SCAN+rVV10 without spin, then relaxed each glass's atoms and volume at 0 K. Springs kept the hot anions from pairing. So fast a quench leaves more disorder than a real glass has, and the composition may really crystallise or unmix.", "cell": "Number 1 of 6. One cell's values scatter about the glass's.", "atoms_in_the_cell": {"Hf": 19, "La": 3, "Nb": 7, "O": 66, "Y": 4}, "structure": {"method": "A learned potential's quench, last relaxed in r²SCAN+rVV10 by our DFT code.", "cubic_cell_side_angstrom": 10.734, "positions_angstrom": {"Hf": [[4.76, 7.6, 1.14], [9.31, 3.75, 1.1], [2.26, 1.86, 3.03], [10.28, 3.22, 4.32], [6.01, 9.01, 4.9], [7.94, 8.93, 1.74], [2.8, 9.09, 3.53], [8.13, 6.53, 9.68], [10.47, 0.36, 1.36], [10.37, 2.53, 8.84], [4.81, 1.19, 4.72], [7.67, 1.36, 3.08], [2.95, 8.97, 9.89], [6.26, 9.25, 8.72], [1.85, 5.88, 9.52], [2.28, 2.51, 10.52], [10.2, 6.09, 6.99], [0.49, 8.09, 1.42], [2.4, 8.47, 6.7]], "La": [[9.9, 8.96, 4.62], [2.29, 3.86, 6.35], [7.89, 5.96, 3.31]], "Nb": [[7.2, 1.71, 9.33], [7.34, 3.35, 6.49], [7.02, 6.54, 6.74], [3.67, 0.72, 8.19], [4.92, 4.38, 8.76], [4.4, 6.16, 4.03], [0.97, 0.64, 6.34]], "O": [[7.81, 4.89, 5.51], [9.62, 9.36, 0.67], [8.66, 5.53, 0.52], [8.3, 5.38, 7.92], [7.8, 10.68, 8.94], [3.98, 2.7, 8.94], [6.69, 0.14, 4.54], [3.36, 9.13, 1.36], [3.53, 0.25, 3.15], [3.06, 1.45, 6.5], [4.09, 5.86, 2.06], [5.18, 9.15, 10.46], [2.93, 5.19, 4.44], [8.57, 2.78, 10.11], [5.92, 2.4, 5.88], [3.61, 2.46, 1.43], [10.26, 0.82, 9.95], [4.74, 8.12, 3.22], [6.41, 3.13, 8.32], [7.55, 8.43, 3.72], [1.61, 2.03, 8.67], [9.71, 4.62, 2.94], [0.25, 2.36, 6.64], [3.34, 5.22, 8.08], [1.06, 9.16, 10.47], [1.6, 9.74, 5.19], [8.72, 7.16, 5.95], [1.93, 10.3, 7.77], [10.21, 10.39, 6.81], [5.7, 4.85, 3.64], [9.83, 7.23, 8.81], [6.84, 10.56, 1.67], [0.77, 1.38, 4.44], [6.36, 7.01, 8.53], [5.66, 1.82, 2.94], [3.46, 7.06, 10.43], [9.66, 2.0, 2.23], [0.81, 6.32, 0.5], [5.79, 4.93, 7.01], [8.43, 2.45, 4.73], [0.6, 4.83, 8.24], [4.09, 9.32, 8.1], [9.61, 7.64, 2.55], [5.94, 6.85, 5.18], [3.46, 2.67, 4.37], [3.28, 0.43, 10.06], [1.8, 7.39, 2.87], [5.55, 0.56, 8.24], [3.39, 7.61, 5.24], [1.46, 1.29, 1.21], [0.07, 4.71, 5.56], [0.64, 7.52, 6.27], [8.61, 2.38, 7.59], [5.64, 4.92, 10.35], [6.72, 7.28, 1.4], [2.02, 7.65, 8.5], [2.72, 4.47, 10.72], [6.75, 8.69, 6.76], [4.31, 10.01, 5.3], [0.89, 9.78, 2.59], [7.52, 3.3, 1.97], [1.19, 3.53, 3.04], [9.05, 10.46, 2.93], [0.31, 3.37, 10.63], [7.81, 8.48, 9.99], [6.04, 1.83, 10.73]], "Y": [[1.94, 5.29, 2.11], [4.75, 0.36, 1.2], [5.42, 3.73, 1.67], [9.85, 9.5, 9.14]]}}, "density": {"method": "The volume that VASP's r²SCAN+rVV10 gave after the learned potential's quench.", "known_error": "It was 4% from the measured density (root mean square) in 45 oxide glasses and dense films.", "g_per_cm3": 7.88}, "thermal_conductivity": {"method": "Calculated by the harmonic theory of Allen and Feldman, in r²SCAN+rVV10 without spin, by our plane-wave PAW DFT code. That relaxed the cell's atoms again at its volume, to 0.003 eV/Å, and found its force constants by perturbation theory, at 500 eV and Γ. They were interpolated to 4×4×4 wavevectors, with the long-ranged forces of the Born charges. A mode's diffusivity sums its couplings to the others by the heat flux, and we gave that sum's delta function a Gaussian's standard deviation of 1.1 meV, which is four spacings of the lower half of the modes. The modes have Bose–Einstein statistics, and the structure is frozen at every temperature. Anharmonicity, the long free paths of sound waves, any electrons' heat and a film's interfaces are left out.", "known_error": "It usually reads low, and it failed its check on films. For about 55 bulk oxide glasses at room temperature, it gave a median 0.8 of the measured value, and 0.65 to 1.1 for eight in ten. About a quarter of those were measured as diffusivities, which we multiplied by our own heat capacities. For 19 oxide and nitride films the median was 0.8 too, but that range was 0.5 to 1.6, and it predicted the changes between one laboratory's films no better than assuming none. In–Zn and In–Ga–Zn oxides read 0.45 to 0.75, and no oxide of Hf or Zr could be checked. Other temperatures are nearly unchecked, and the cold values can be much lower still, as Si₃N₄'s was at 100 K.", "cautions": ["Some of these results are doubtful; see the notes after them."], "at_300_k_w_per_m_k": 0.863, "along_x_y_and_z_at_300_k_w_per_m_k": [0.889, 0.891, 0.809], "by_temperature_w_per_m_k": {"100 K": 0.419, "150 K": 0.584, "200 K": 0.708, "250 K": 0.798, "300 K": 0.863, "400 K": 0.943, "500 K": 0.988, "600 K": 1.01}, "notes_on_the_results": {"cautions": ["In this cell, some interpolated modes away from Γ are imaginary, and are left out."]}}, "dielectric_response": {"method": "Perturbation theory in r²SCAN+rVV10 by our DFT code, on a shifted 2×2×2 mesh, with the ions' part from the harmonic modes at Γ. One soft mode can dominate that part in a cell.", "known_error": "These weren't themselves checked against measurements. In 356 oxide cells both constants were a median 2% above those of a method in VASP, whose static constant erred by about 25% against measured oxides. That one was 1.6 to 1.8 times too high for five of nine films with much La or Zr, and only 0.4 to 0.6 of the four highest measured constants, those of Nb₂O₅, SrTa₂O₆, LaLuO₃ and a bismuth borate.", "electronic_dielectric_constant": 4.6, "static_dielectric_constant": 22.6, "mean_born_charges_e": {"Hf": 5.04, "La": 4.46, "Nb": 5.62, "O": -2.5, "Y": 4.07}}, "run_times": ["r²SCAN+rVV10 relaxation, perturbation theory with a field and Allen–Feldman sums in our DFT code (99 atoms): 790 s on 16 vCPUs (AMD EPYC)."]}